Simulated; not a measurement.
{"title": "Diffusion of Mn through AuAl₂, by Al vacancies", "series": ["Guests in AuAl₂, on the Al site", "Mn in intermetallic compounds, on a host atom's site"], "method": "Plane-wave PAW DFT in our DFT code, in a neutral periodic cell of the ideal crystal, of fixed size, at 0 K, with no zero-point energy or spin–orbit coupling. The learned potential PET-MAD-S 1.6 proposed starting structures, and gives none of the values. r²SCAN relaxed them with quicker settings: a 2×2×2 k-mesh, a smearing of 0.2 eV, coarser grids, larger cores for a host's late metals, and plane waves that fade out around 390 eV. r²SCAN's energies are single points at those structures, on a 6×6×6 mesh (interpolated from a coarser one) with that cutoff at 510 eV and a search for lower electronic and magnetic states, and are extrapolated from a smearing of 0.1 eV to none. PBEsol, RPBE and optB86b-vdW gave single points on the coarse mesh, with spin only where r²SCAN has moments and with those structures stretched to each one's own lattice, and take r²SCAN's correction for the mesh.", "search": "The potential found 21 forms and tried 110 paths between them. r²SCAN then made 20 relaxations, screened the saddles that could matter by single points, and made 11 climbing-image elastic bands, from bent starts. No saddle's vibrations were calculated. The search allows one vacancy, within 5.5 Å of the guest, and at most one host atom on a wrong site, so it leaves out clusters of vacancies. This is diffusion through the perfect lattice, while in a real film grain boundaries are often much faster.", "definitions": "The migration barrier is the highest saddle of the lowest path found on which the guest can travel without end, over the defect's lowest form. The pair has to travel as a whole, so the vacancy must also get round the guest, or leave it and come back. A binding energy is positive where the two attract. The activation energies are the highest saddle over the lone guest on its site, with and without the cost of making the vacancy, and hold at low temperature while few guests are paired. But where a vacancy costs less than the binding energy, most guests on these sites are paired in equilibrium, so the one with equilibrium vacancies counts from the pair, and equals the migration barrier. Clusters aren't allowed for. A guest that prefers another sort of site has to pay that difference too. A removed host atom goes to a reservoir at either of two limits. Each is where the host meets that pure element (face-centred cubic Au; face-centred cubic Al) or, if that comes first, where the other element's vacancies cost nothing. Each method has its own limits, which are named as in r²SCAN. These are outer bounds, which ignore antisites, the host's other compounds and any that the guest would form. A relaxation volume is by how much the defect would swell a free crystal, and directions are on the conventional cell's three axes.", "known_errors": "Against measurements, the main method's activation energies with equilibrium vacancies, taken at a pure element's chemical potential or midway between the two and not at these records' narrower limits, were 51% off on average (2.25 eV, and at worst 101% too high, for Mo in MoSi₂) for 10 cases in TiC, ZrC, NbC, NiAl, MoSi₂, TiSi₂, CoSi₂ and TiN, and 9 were too high. That misses our mark for the values. The other functionals erred alike. The cell's size and the search's limits explain a part. The rest, which wasn't tested, is probably that real samples are off stoichiometry, and diffuse by clusters of defects or along boundaries. So diffusion in a real film may be many decades faster. The barrier wasn't checked apart from the other terms. In tests, a final mesh 1.6 times as dense moved 9 barriers by 0.01 eV on average (0.4% of their size, and 0.03 eV at most), and 21 vacancies' formation energies by 0.03 eV on average (1.4% of their size, and 0.13 eV at most). Cells of twice the size moved 14 barriers by 0.09 eV on average (3.0% of their size, and 0.39 eV at most), and 12 vacancies' formation energies by 0.07 eV on average (2.3% of their size, and 0.29 eV at most). VASP in our DFT code's place moved 7 barriers by 0.01 eV on average (0.3% of their size, and 0.02 eV at most), and 4 vacancies' formation energies by 0.01 eV on average (0.3% of their size, and 0.02 eV at most). The search can miss a lower path or form. Of 53 routes that a test searched again, twice as hard and with other potentials, 4 ended with a saddle or a resting form over 0.1 eV lower, and 2 with one that much higher, by up to 23% of the barrier. Binding energies are less sure in proportion. The denser mesh moved 7 of them by 0.03 eV on average (9% of their size, and 0.06 eV at most), and the larger cells moved 10 by 0.04 eV (10%, and 0.14 eV at most).", "host": {"name": "AuAl₂", "structure": "fluorite", "space_group": "Fm-3m (225)", "r²SCAN lattice constants, Å": [6.012, 6.012, 6.012], "r²SCAN bulk modulus, GPa": 118, "supercell": "96 sites, at least 12.02 Å from their images", "formation energy, eV per atom": {"r²SCAN": -0.48, "PBEsol": -0.45, "RPBE": -0.42, "optB86b-vdW": -0.44}, "r²SCAN mean Bader charges, e": {"Au": -3.81, "Al": 1.9}, "r²SCAN chemical potentials, in eV from the pure elements'": {"Au-rich": {"Au": 0.0, "Al": -0.73}, "Al-rich": {"Au": -1.45, "Al": 0.0}}}, "values": {"migration barrier, eV": {"r²SCAN": 1.1, "PBEsol": 0.96, "RPBE": 0.86, "optB86b-vdW": 0.94}, "vacancy's formation energy, eV": {"against pure Al": {"r²SCAN": 1.9, "PBEsol": 1.92, "RPBE": 1.49, "optB86b-vdW": 1.74}, "Au-rich": {"r²SCAN": 1.18, "PBEsol": 1.24, "RPBE": 0.86, "optB86b-vdW": 1.08}, "Al-rich": {"r²SCAN": 1.9, "PBEsol": 1.92, "RPBE": 1.49, "optB86b-vdW": 1.74}}, "activation energy with equilibrium vacancies, eV": {"Au-rich": {"r²SCAN": 2.22, "PBEsol": 2.19, "RPBE": 1.7, "optB86b-vdW": 2.0}, "Al-rich": {"r²SCAN": 2.95, "PBEsol": 2.86, "RPBE": 2.32, "optB86b-vdW": 2.67}}, "binding energy of the lowest pair, eV": {"r²SCAN": 0.05, "PBEsol": 0.02, "RPBE": 0.02, "optB86b-vdW": 0.02}, "activation energy at a fixed concentration of vacancies, eV": {"r²SCAN": 1.05, "PBEsol": 0.95, "RPBE": 0.84, "optB86b-vdW": 0.92}, "r²SCAN binding energy of a pair 5.21 Å apart, eV": 0.05, "the path's highest hop that moves the guest": {"in which": "the guest moves 2.51 Å", "its top over the lowest pair, eV": {"r²SCAN": 1.1, "PBEsol": 0.96, "RPBE": 0.86, "optB86b-vdW": 0.94}}, "directions": "That barrier is for travel in all three dimensions.", "agreement": "r²SCAN, PBEsol, RPBE and optB86b-vdW put the migration barrier from 0.86 to 1.10 eV, a spread of 22% of r²SCAN's value."}, "rates": {"about": "Each is log₁₀ of a rate in s⁻¹, as ν exp(−E/kT) with that functional's energy. ν is 4.7 THz, the frequency in a sine-shaped well of the limiting hop's r²SCAN height, length and mass. That leaves out the entropy and the number of equivalent hops, which can add two or more decades, and an error of 0.1 eV is 0.75 decades at 400 °C.", "one pair's passages over the highest saddle": {"100 °C": {"r²SCAN": -2.1, "PBEsol": -0.3, "RPBE": 1.1, "optB86b-vdW": -0.1}, "400 °C": {"r²SCAN": 4.5, "PBEsol": 5.5, "RPBE": 6.2, "optB86b-vdW": 5.6}, "800 °C": {"r²SCAN": 7.5, "PBEsol": 8.2, "RPBE": 8.6, "optB86b-vdW": 8.2}}}, "the lowest form, in r²SCAN": {"form": "The guest is on a site of Al, 0.05 Å from its centre. Empty site: Al (5.2 Å from the guest).", "guest's nearest atoms' distances, Å": {"Au": [2.66, 2.66, 2.66, 2.67], "Al": [2.99, 2.99, 2.99, 3.01, 3.01, 3.01]}, "guest's Bader charge, e": 0.85, "guest's Bader volume, Å³": 13.8, "guest's moment, μB": 4.2, "relaxation volume, Å³": -0.9, "atoms around the guest (x y z from it, Å)": "Au 1.55 -1.55 -1.52; Au 1.55 1.52 1.55; Au -1.52 -1.55 1.55; Au -1.54 1.54 -1.54; Al 0.01 -0.01 -2.99; Al 0.01 2.99 0.01; Al -2.99 -0.01 0.01; Al 3.00 -0.03 0.03; Al 0.03 -3.01 0.03; Al 0.03 -0.03 3.01"}, "the highest saddle, in r²SCAN": {"on a hop in which": "an atom of Al moves 3.0 Å", "that atom's nearest atoms' distances, Å": {"Au": [2.46, 2.47, 3.17], "Mn": [2.89], "Al": [2.92, 2.95, 2.98]}, "guest's nearest atoms' distances, Å": {"Au": [2.66, 2.66, 2.68, 2.68], "Al": [2.89, 2.98, 2.98, 3.01, 3.02, 3.03]}, "guest's Bader charge, e": 0.8, "guest's Bader volume, Å³": 13.9, "guest's moment, μB": 4.15, "relaxation volume, Å³": 3.2, "atoms around the guest (x y z from it, Å)": "Au 1.55 1.54 1.51; Au 1.49 -1.54 -1.57; Au -1.51 1.56 -1.56; Au -1.54 -1.44 1.66; Al -1.50 -2.39 -0.61; Al -2.98 0.05 0.00; Al 2.98 -0.01 -0.03; Al 0.03 3.01 -0.04; Al 0.05 0.05 3.02; Al -0.01 0.01 -3.03"}, "path": {"about": "Energies here are r²SCAN's with the quicker settings, over form A, which is the lowest with the final ones. These hops can be repeated without end, and each round advances the guest by 3.01 Å along [1 0 0] on average.", "forms": {"A": {"energy, eV": 0.0, "form": "The guest is on a site of Al, 0.05 Å from its centre. Empty site: Al (5.2 Å from the guest)."}, "B": {"energy, eV": 0.06, "form": "The guest is on a site of Al, 0.03 Å from its centre. Empty site: Al (4.2 Å from the guest)."}, "C": {"energy, eV": 0.32, "form": "The guest lies off the sites, 2.53 Å from the nearest. Empty sites: Al (2.5 Å from the guest), Al (2.5 Å from the guest)."}, "D": {"energy, eV": 0.07, "form": "The guest is on a site of Al, 0.07 Å from its centre. Empty site: Al (2.9 Å from the guest)."}}, "hops": [{"from": "B", "to": "C", "in which": "the guest moves 2.51 Å", "top, eV": 1.07}, {"from": "C", "to": "B", "in which": "the guest moves 2.51 Å", "top, eV": 1.07}, {"from": "B", "to": "D", "in which": "an atom of Al moves 3.0 Å", "top, eV": 1.19}, {"from": "D", "to": "B", "in which": "an atom of Al moves 3.0 Å", "top, eV": 1.19}]}, "run_times": ["r²SCAN relaxation of the perfect supercell, in our DFT code (96 atoms): 43 s on 16 vCPUs (AMD EPYC).", "r²SCAN single points at the full cutoff, on the fine mesh with a search for lower electronic states, and on the coarse mesh, in our DFT code, 8 runs (95 to 96 atoms): 24 to 38 s each on one H100.", "single points in PBEsol, RPBE, optB86b-vdW, in our DFT code, 4 runs (95 to 96 atoms): 10 to 88 s each on one H100.", "relaxations of a reference crystal or molecule in each functional, in our DFT code, 8 runs (1 to 3 atoms): 6 to 33 s each on 8 vCPUs (AMD EPYC, AMD EPYC 9755, Intel Xeon).", "a search for forms and paths with the learned potential PET-MAD-S 1.6, which only proposes structures (95 atoms): 956 s on 8 vCPUs (Intel Xeon).", "a stretch of the search for the lowest path, which is many r²SCAN relaxations and elastic bands, in our DFT code (95 atoms): 390 s on one H100.", "a search for single sites' forms with the learned potential PET-MAD-S 1.6, which only proposes structures, 2 runs (95 to 96 atoms): 64 to 202 s each on 4 vCPUs (AMD EPYC, Intel Xeon).", "r²SCAN relaxations of one site, in our DFT code, 2 runs (95 to 96 atoms): 123 to 195 s each on 8 vCPUs (AMD EPYC, Intel Xeon 6975P-C)."]}